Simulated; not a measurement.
{"material": "amorphous Hf₆₂Ti₂₇Zr₁₁ oxide", "family": "amorphous high-κ oxides", "design": {"base": "Hf", "second": "Zr", "second_percent": 11, "third": "Ti", "third_percent": 27, "fourth": null, "fourth_percent": 0, "nitrogen": 0}, "nominal_atomic_percent": {"Hf": 20.67, "O": 66.67, "Ti": 9.0, "Zr": 3.67}, "method": "One cell of this glass, which learned potentials quenched from the melt and DFT then relaxed. One cell's values scatter about the glass's. Springs kept the hot anions from pairing. So fast a quench leaves more disorder than a real glass has, and the composition may really crystallise or unmix. VASP then calculated the cells in r²SCAN+rVV10 at one k-point, without spin. A cell counts as relaxed if no force is over 0.15 eV/Å. A learned potential proposes how the ions follow a strain or a field, and directions in which it slides are pinned. That can leave one cell's modulus a fifth too high. The moduli are Voigt's averages, an upper bound. Neighbours are counted within 1.32 times the cation's usual distance to its three nearest anions, and their means are over the cations. The mean bond length averages each kind of bond's median. The formation energy is from the elements' crystals and molecules, whose runs had their own cutoff and k-meshes, with no correction. The electrons' responses are plain r²SCAN's. The spectrum is of independent electrons on a finer mesh, with the empty bands raised by HSE06's shift. Tauc's line is fitted where α is 30,000 to 200,000 per cm, and no gap is given where it ends well below the cells' lowest transitions. The index is at 633 nm, from ε∞ in a finite field, with that spectrum's dispersion.", "check_against_measurements": {"summary": "Against measurements on dense films and bulk glasses of oxides and oxynitrides, this method's mean error, and its root-mean-square error in a change, were: density 1% low and 5% (45 cases); Young's modulus 18% low and 21% (29 cases); index 1% high and 3% (34 cases); dielectric constant κ 3% low and 37% (76 cases); Tauc gap 13% low and 23% (31 cases, and 1 with no value). Over amorphous materials of all sorts, they were 1% high and 2% for 50 bond lengths, and 1% high and 13% for 53 coordination numbers. No formation energy or thermal conductivity was compared.", "properties": {"density": {"bar": "met", "least_change_taken_as_resolved": "12%"}, "Young's modulus": {"bar": "missed, with an error in a change of 21% (23% among films), against a bar of 11% and 64% for predicting no change", "least_change_taken_as_resolved": "26%"}, "refractive index": {"bar": "missed, with an error in a change of 4.1% among films, against a bar of 3.5% and 19% for predicting no change", "least_change_taken_as_resolved": "7%"}, "dielectric constant κ": {"bar": "missed, with an error in a change of 37% (45% among films), against a bar of 15% and 90% for predicting no change", "least_change_taken_as_resolved": "57%"}, "Tauc gap": {"bar": "missed, with an error in a change of 23%, against a bar of 9% and 39% for predicting no change", "least_change_taken_as_resolved": "26%"}, "mean bond length": {"bar": "missed, with an error in a change of 2.7% among films, against a bar of 2% and 22% for predicting no change", "least_change_taken_as_resolved": "4%"}, "mean coordination number": {"bar": "missed, with an error in a change of 13% (15% among films), against a bar of 10% and 69% for predicting no change", "least_change_taken_as_resolved": "17%"}}}, "atoms_in_the_cell": {"Hf": 21, "O": 66, "Ti": 9, "Zr": 3}, "density_g_per_cm3": 7.711, "youngs_modulus_gpa": 134.744, "mean_coordination": 6.364, "mean_bond_length_angstrom": 2.075, "formation_energy_ev_per_atom": -3.592, "static_dielectric_constant": 21.097, "refractive_index": 2.179, "tauc_gap_ev": 4.286, "bulk_modulus_gpa": 103.818, "shear_modulus_gpa": 52.483, "electronic_dielectric_constant": 4.569, "hse06_gap_between_levels_at_gamma_ev": 4.068, "failures": [], "structure_from_the_learned_potential": {"cubic_cell_side_angstrom": 10.619, "positions_angstrom": {"Hf": [[9.497, 3.764, 3.433], [2.342, 2.64, 6.268], [7.13, 3.883, 8.301], [9.875, 1.702, 6.965], [9.293, 1.248, 1.282], [4.592, 1.987, 8.725], [6.681, 7.339, 7.902], [2.514, 10.296, 5.946], [1.832, 3.994, 9.121], [1.975, 0.823, 0.372], [1.765, 5.359, 4.552], [6.231, 10.056, 0.33], [4.856, 3.991, 3.666], [0.809, 8.471, 10.05], [0.924, 1.124, 3.733], [7.004, 1.997, 5.45], [1.865, 5.534, 1.573], [0.696, 8.514, 2.688], [8.097, 9.368, 3.118], [4.235, 6.319, 9.979], [6.999, 4.228, 0.88]], "O": [[7.277, 8.474, 9.642], [0.934, 6.352, 6.166], [2.834, 1.43, 4.669], [5.947, 2.445, 7.23], [4.219, 9.88, 5.055], [2.877, 2.258, 9.907], [4.756, 8.756, 3.013], [5.491, 5.272, 8.397], [10.088, 0.237, 8.288], [0.014, 2.387, 2.48], [9.549, 9.389, 10.492], [7.091, 7.846, 4.321], [5.491, 3.614, 1.919], [2.232, 10.066, 9.513], [5.891, 6.007, 0.502], [3.013, 4.831, 10.551], [0.907, 3.47, 4.964], [3.509, 3.512, 7.794], [10.012, 10.569, 2.748], [8.468, 3.104, 7.094], [0.556, 4.406, 0.222], [9.359, 8.043, 2.189], [8.844, 5.908, 5.551], [0.336, 5.09, 3.04], [4.685, 8.57, 0.088], [6.169, 8.82, 6.554], [8.057, 0.513, 6.8], [8.432, 3.8, 9.874], [3.447, 6.755, 5.83], [1.408, 9.539, 1.159], [2.961, 4.529, 3.013], [9.258, 9.164, 4.841], [3.267, 1.047, 7.224], [1.843, 7.018, 3.374], [6.516, 4.052, 4.986], [4.79, 7.621, 8.428], [4.901, 0.442, 1.401], [7.943, 5.109, 3.083], [3.028, 8.91, 7.259], [8.936, 2.281, 4.758], [8.033, 5.789, 8.145], [0.589, 8.12, 7.897], [2.547, 7.561, 9.465], [0.901, 2.741, 7.741], [5.972, 3.098, 9.856], [5.007, 0.035, 9.22], [7.037, 10.61, 4.51], [7.669, 0.544, 9.819], [8.518, 8.388, 7.419], [6.925, 8.338, 1.544], [0.745, 0.925, 5.825], [5.318, 6.145, 3.503], [0.131, 5.144, 8.435], [1.553, 9.738, 4.132], [8.472, 5.869, 0.71], [3.573, 6.75, 1.361], [7.612, 0.149, 1.728], [8.343, 2.958, 1.823], [5.328, 1.976, 4.128], [2.851, 5.667, 8.066], [5.912, 6.285, 6.147], [9.731, 7.091, 9.641], [2.465, 1.067, 2.326], [0.179, 1.38, 0.019], [0.824, 7.142, 0.955], [3.506, 4.231, 5.456]], "Ti": [[4.302, 5.294, 6.863], [7.332, 5.867, 4.612], [5.178, 7.286, 1.979], [8.498, 7.701, 0.478], [8.661, 9.975, 8.924], [3.837, 9.18, 9.141], [9.711, 5.169, 10.027], [2.16, 7.282, 7.384], [7.861, 9.524, 5.899]], "Zr": [[5.068, 7.983, 4.99], [9.8, 6.642, 7.291], [4.274, 0.426, 3.272]]}}, "structure_relaxed_by_dft": {"cubic_cell_side_angstrom": 10.586, "positions_angstrom": {"Hf": [[9.448, 3.737, 3.415], [2.342, 2.622, 6.244], [7.115, 3.87, 8.269], [9.849, 1.699, 6.938], [9.244, 1.224, 1.225], [4.58, 1.971, 8.691], [6.666, 7.32, 7.887], [2.472, 10.248, 5.934], [1.825, 3.972, 9.099], [2.023, 0.822, 0.398], [1.748, 5.33, 4.53], [6.199, 10.043, 0.341], [4.839, 3.988, 3.648], [0.821, 8.47, 10.015], [0.882, 1.123, 3.721], [6.98, 1.992, 5.438], [1.84, 5.517, 1.564], [0.676, 8.488, 2.677], [8.063, 9.357, 3.111], [4.219, 6.291, 9.952], [6.98, 4.212, 0.883]], "O": [[7.249, 8.478, 9.61], [0.951, 6.332, 6.149], [2.818, 1.4, 4.672], [5.925, 2.436, 7.199], [4.184, 9.84, 5.047], [2.888, 2.257, 9.868], [4.767, 8.755, 3.001], [5.482, 5.252, 8.371], [10.077, 0.219, 8.265], [10.569, 2.373, 2.45], [9.523, 9.372, 10.49], [7.083, 7.829, 4.317], [5.455, 3.602, 1.895], [2.247, 10.038, 9.483], [5.879, 6.004, 0.508], [2.998, 4.812, 10.527], [0.893, 3.436, 4.935], [3.507, 3.502, 7.758], [9.955, 10.52, 2.713], [8.434, 3.094, 7.04], [0.546, 4.388, 0.219], [9.31, 8.0, 2.189], [8.844, 5.867, 5.503], [0.317, 5.065, 3.021], [4.675, 8.538, 0.088], [6.149, 8.791, 6.541], [8.026, 0.513, 6.805], [8.419, 3.786, 9.834], [3.451, 6.723, 5.824], [1.428, 9.517, 1.163], [2.948, 4.523, 3.0], [9.248, 9.141, 4.831], [3.247, 1.034, 7.215], [1.822, 6.989, 3.367], [6.496, 4.032, 4.976], [4.774, 7.582, 8.403], [4.782, 0.425, 1.346], [7.871, 5.072, 3.051], [3.038, 8.876, 7.245], [8.924, 2.236, 4.741], [8.021, 5.765, 8.109], [0.598, 8.112, 7.866], [2.538, 7.534, 9.435], [0.891, 2.735, 7.714], [5.956, 3.085, 9.817], [5.04, 0.024, 9.17], [7.004, 10.574, 4.515], [7.715, 0.589, 9.854], [8.502, 8.36, 7.394], [6.906, 8.337, 1.536], [0.737, 0.909, 5.813], [5.286, 6.14, 3.496], [0.156, 5.145, 8.407], [1.54, 9.705, 4.107], [8.453, 5.845, 0.709], [3.548, 6.736, 1.355], [7.532, 0.184, 1.759], [8.298, 2.934, 1.804], [5.31, 1.968, 4.104], [2.861, 5.638, 8.059], [5.917, 6.258, 6.124], [9.691, 7.091, 9.6], [2.433, 1.108, 2.351], [0.225, 1.358, 0.024], [0.806, 7.129, 0.946], [3.499, 4.208, 5.428]], "Ti": [[4.304, 5.259, 6.842], [7.313, 5.857, 4.59], [5.152, 7.275, 1.959], [8.47, 7.676, 0.487], [8.643, 9.963, 8.907], [3.844, 9.157, 9.105], [9.682, 5.166, 9.989], [2.17, 7.251, 7.378], [7.845, 9.494, 5.892]], "Zr": [[5.045, 7.959, 4.973], [9.78, 6.627, 7.256], [4.24, 0.421, 3.273]]}}, "run_times": ["melt and quench on the learned potential PET-MAD-S 1.6 (with VASP's single points, to correct its pressure), 6 runs (99 to 102 atoms): 8,288 to 10,607 s each on 4 vCPUs (AMD EPYC).", "r²SCAN+rVV10 relaxation in VASP, 6 runs (99 to 102 atoms): 443 to 5,661 s each on 16 vCPUs (AMD EPYC, Intel Xeon).", "r²SCAN response to a field in VASP, 3 runs (99 to 102 atoms): 1,072 to 2,209 s each on 16 vCPUs (AMD EPYC, Intel Xeon).", "r²SCAN+rVV10 force constants in VASP, 3 runs (99 to 102 atoms): 904 to 1,883 s each on 16 vCPUs (AMD EPYC).", "r²SCAN+rVV10 elastic constants in VASP, 5 runs (99 to 102 atoms): 1,146 to 2,535 s each on 16 vCPUs (AMD EPYC).", "HSE06 levels in VASP, 3 runs (99 to 102 atoms): 273 to 310 s each on 16 vCPUs (AMD EPYC).", "r²SCAN optical spectrum in VASP, 3 runs (99 to 102 atoms): 666 to 1,001 s each on 16 vCPUs (AMD EPYC, Intel Xeon)."]}